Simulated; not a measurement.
{"formula": "GdFeO3", "space_group": "Pnma", "property": "the elastic constants, and the bulk, shear and Young's moduli", "method": {"name": "small strains, starting from the crystal as relaxed in RPBE", "program": "our DFT code", "run_in": "RPBE", "as_run": ["Our DFT code strained the relaxed crystal, in RPBE."], "in_general": "The cell is strained slightly along each independent direction, its atoms are relaxed, and the elastic constants are read from the stresses, in the ground state's own method and magnetic order. The moduli are Hill's means for a dense polycrystal at 0 K. They say how a perfect crystal gives at first, and nothing of when it yields or breaks. Our DFT code, VASP or ABINIT gives the forces and stresses, and our own scripts fit the constants to them. Outside our DFT code they also relax the atoms, and they correct VASP's stress for its cutoff."}, "notes": ["Our DFT code strained the relaxed crystal, in RPBE."], "values": {"bulk_modulus_in_GPa": 151, "shear_modulus_in_GPa": 65, "Young's_modulus_in_GPa": 170}, "structure": {"cell": {"a": 5.721, "b": 7.792, "c": 5.406}, "sites": [["Gd", "4c", 0.0673, 0.25, 0.4817], ["Fe", "4a", 0, 0, 0], ["O", "4c", 0.4629, 0.25, 0.6076], ["O", "8d", 0.1963, 0.5558, 0.6973]], "relaxed_in": "RPBE", "starting_structure": "a measured one from the Crystallography Open Database"}, "notes_on_the_results": {"notes": ["Elastic constants in GPa (atoms relaxed under strains of about 1%, x along a and y in the plane of a and b): C₁₁ = 235, C₁₂ = 122, C₁₃ = 110, C₂₂ = 205, C₂₃ = 106, C₃₃ = 246, C₄₄ = 70.0, C₅₅ = 53.3, C₆₆ = 92.8.", "A polycrystal, by Hill's mean: bulk modulus 151 GPa, shear modulus 64.9 GPa, Young's modulus 170 GPa, Poisson's ratio 0.31."]}, "run_times": {"this_calculation": ["Our DFT code, RPBE relaxation in a fixed cell for the elastic constants, 7 runs (20 atoms, 240 k-points, spin-polarised): from 4.6 min (6 steps) to 12 min (7 steps) on 16 vCPUs, summing to 53 min."]}}